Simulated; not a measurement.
{"formula": "InGaGeF6", "space_group": "P3m1", "property": "refractive index and optical absorption", "method": {"name": "r²SCAN+rVV10 by independent particles, moved to HSE06's gap, without excitons, local fields, phonons or spin–orbit coupling", "program": "dft", "known_error": "In our tests on 54 crystals with direct gaps over 1.2 eV, it missed the refractive index measured below the gap by 3% on average, while Abbe numbers were about a quarter too high, and absorption near the edge was often only half the measured."}, "notes": ["Local fields would lower the index and the absorption most for light polarised perpendicular to its layers. In our tests on four layered semiconductors, that index less the one within the layers was 0.2 to 0.6 too high, so a large birefringence may be half the real one, and a small one many times too small or of the wrong sign.", "The onsets rest on HSE06's gap, which is too narrow in such halides, and leave out excitons, which lower a real edge and so take back part of that error. In our tests on five, that gap lay from 1.5 eV under the measured edge of absorption to 0.3 above it.", "The remaining notes are on the crystal's structure and ground state.", "The gap of a halide in r²SCAN+rVV10 is typically 25 to 35% too narrow, by our tests."], "structure": {"cell": {"a": 5.562, "c": 5.482}, "sites": [["In", "1a", 0, 0, 0], ["Ga", "1b", "1/3", "2/3", 0.4904], ["Ge", "1c", "2/3", "1/3", 0.4822], ["F", "3d", 0.1705, 0.8295, 0.3146], ["F", "3d", 0.5025, 0.4975, 0.6935]], "relaxed_in": "r²SCAN+rVV10", "starting_structure": "a calculated one from the Alexandria database"}, "values": {"refractive_index_at_long_wavelengths": 1.7, "electronic_permittivity": 2.89, "refractive_index_at_589_nm": 1.74, "refractive_index_at_589_nm_by_polarisation": {"across c": 1.76, "along c": 1.71}, "birefringence_at_long_wavelengths": 0.042, "birefringence_at_589_nm": 0.051, "abbe_number": 21, "onset_of_direct_absorption_at_1_per_μm_eV": 4.31, "onset_above_band_gap_eV": 0.06, "onset_of_direct_absorption_at_10_per_μm_eV": 4.46, "direct_absorption_at_589_nm_per_μm": 0, "efficiency_of_an_ideal_solar_cell_0.5_μm_thick_by_direct_absorption_percent": 0.0}, "ground_state": {"method": "r²SCAN+rVV10", "program": "dft", "energy_above_hull_meV_per_atom": 180, "magnetic_order": "none"}, "notes_on_the_results": {"notes": ["Every transition is moved up by 0.69 eV, which makes the least direct gap 4.31 eV, as in HSE06. The band gap in HSE06 is 4.24 eV, and without phonons nothing is absorbed between the two.", "The transition across r²SCAN+rVV10's least direct gap, at K, is allowed: its Kane energy 2|p|²/m is 1.37 eV, as a mean over polarisations (2.1 across c and 0.00 along c).", "Some polarisation reaches 1 per μm at 4.31 eV, and at 4.50 eV all of them do, a spread of 0.19 eV. By axis, it is first reached at 4.31 eV across c and 4.50 eV along c.", "Up to 11 eV, the mean ε₂, smoothed by 0.1 eV, has peaks of 2.2 at 4.9 eV, 4.0 at 6.6 eV, 3.2 at 7.6 eV and 1.9 at 9.5 eV.", "The remaining notes are on the crystal's structure and ground state.", "The crystal's relaxation began in space group P3 with 9 atoms in the primitive cell, and ended within 0.03 Å of the higher symmetry of space group P3m1."]}, "run_times": {"this_property": ["HSE06 single point with band energies (9 atoms, 4×4×4 k-mesh, bands at 2 k-points): 23 s on 16 vCPUs (AMD EPYC).", "r²SCAN+rVV10 single point with independent-particle optics (9 atoms, 5×5×5 k-mesh, 72 bands, k·p interpolation between the k-points): 25 s on 4 vCPUs (AMD EPYC).", "r²SCAN+rVV10 single point with independent-particle optics (9 atoms, 5×5×5 k-mesh, 1 k-point for the optics, 18 empty bands): 17 s on 4 vCPUs (AMD EPYC).", "Together these used 8.9 vCPU-minutes."]}}